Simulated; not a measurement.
{"formula": "Cs2Ni3F8", "space_group": "C2/m", "property": "magnetic ground state among collinear orders", "method": {"name": "r²SCAN+U (U = 2.4 eV on Ni)", "program": "dft", "known_error": "On oxides and halides with a U in our tests, it told rightly whether a magnet has a net moment or is an antiferromagnet in 158 of 184, missed measured ordered moments by 0.3 μB on average, and gave an order to 10 of 11 that really have none. Its competing phases and elements may have used any of our builds. Put on one zero, their energies agreed within 0.13 meV per atom in nine of ten, but about one magnetic run in fifty ended in another state."}, "notes": ["The moments are spins alone, and a site's is that within a sphere whose radius is about 0.4 of its atom's shortest bond.", "A label such as Ni1 counts that element's sites, in the structure's order.", "In our tests on five chlorides and bromides, the gap in r²SCAN with a U was up to 1.5 eV too narrow. We have tested no fluoride, whose gap may be several eV too narrow."], "caution": "Some of these results are doubtful; see the notes after them.", "structure": {"cell": {"a": 13.901, "b": 6.248, "c": 5.392, "beta": 107.94}, "sites": [["Cs", "4i", 0.2735, 0, 0.8141], ["Ni", "2a", 0, 0, 0], ["Ni", "4h", 0, 0.2547, 0.5], ["F", "4i", 0.0796, 0, 0.3959], ["F", "4i", 0.4111, 0, 0.5293], ["F", "8j", 0.0786, 0.219, 0.8752]], "relaxed_in": "r²SCAN+U (U = 2.4 eV on Ni)", "starting_structure": "a calculated one from the Alexandria database"}, "values": {"magnetic_order": "ferrimagnetic", "kind_of_order_is_decided_in_this_method": false, "net_moment_μB_per_formula_unit": 2.0, "magnetisation_T": 0.1, "site_moments_μB": {"Ni1": -1.74, "Ni2": 1.75, "F2": 0.07}, "list_of_orders": [{"order": "spins opposed in none of the Ni2–Ni2 pairs at 3.07 Å, all of the Ni1–Ni2 pairs at 3.13 Å, none at 6.81 Å and all of the Ni2–Ni2 pairs at 6.95 Å", "energy_meV_per_magnetic_atom": -0.4}, {"order": "the ground state's order (spins opposed in none of the Ni2–Ni2 pairs at 3.07 Å, all of the Ni1–Ni2 pairs at 3.13 Å, all at 6.81 Å and none of the Ni2–Ni2 pairs at 6.95 Å)", "energy_meV_per_magnetic_atom": -0.4}, {"order": "spins opposed in none of the Ni2–Ni2 pairs at 3.07 Å, half of the Ni1–Ni2 pairs at 3.13 Å, half at 6.81 Å and none of the Ni2–Ni2 pairs at 6.95 Å", "energy_meV_per_magnetic_atom": -0.3}, {"order": "parallel spins", "energy_meV_per_magnetic_atom": 0}, {"order": "spins opposed in all of the Ni2–Ni2 pairs at 3.07 Å, all of the Ni1–Ni2 pairs at 3.13 Å, half at 6.81 Å and half of the Ni2–Ni2 pairs at 6.95 Å", "energy_meV_per_magnetic_atom": 0.3}]}, "ground_state": {"method": "r²SCAN+U", "program": "dft", "energy_above_hull_meV_per_atom": 50}, "notes_on_the_results": {"notes": ["By their coarse meshes of k-points, the list's energies can be several meV off.", "The lowest orders that were compared lie within 1 meV per magnetic atom of each other, so in this method the crystal would order only below about 10 K, if at all, unless other pairs of spins couple more strongly.", "The magnetic order is undecided, since the lowest states are too close to rank with confidence. One of them has opposed spins and no net moment, and the values are for another. Spins are parallel out to 3.07 Å, and opposed in all of the Ni1–Ni2 pairs at 3.13 Å and in none of the Ni2–Ni2 pairs at 3.18 Å.", "This is the lowest state found from 14 collinear starts. The list's distances and energies, per Ni, are from rougher runs with fewer k-points, on the structure relaxed from parallel spins. With the full k-points, and relaxed only where that promised a gain, this state lies 0.4 meV per Ni below parallel spins. Relaxing this order promised next to no gain, so its structure is the one to which the parallel start relaxed. In the rougher runs, an opposed order at −0.2 meV per Ni has a gap in r²SCAN+U that is 0.15 eV wider than parallel spins'. The list leaves out further states, from −0.3 up."]}}